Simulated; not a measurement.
{"formula": "BaBiBSe4", "space_group": "C2/m", "property": "effective masses", "method": {"name": "r²SCAN+rVV10 without spin–orbit coupling or phonons, as the bare bands' conductivity masses, averaged over each edge's carriers at 300 K", "program": "The DFT code and BoltzTraP2 26.3.1", "known_error": "Without spin–orbit coupling, masses in compounds of Tl, Pb, Bi, Po or At can be far off, and in our tests on two lead chalcogenides were about four times the measured ones or more."}, "notes": ["A carrier's mass is the harmonic mean over directions.", "The distance to the next band is the least at one k-point, among the states within 0.1 eV of the edge.", "Spin–orbit coupling on its heavy atoms can change the masses markedly.", "Coordinates of k are in the reciprocal axes of the conventional cell.", "The remaining notes are on the crystal's structure and ground state.", "Without spin–orbit coupling, the gap in r²SCAN+rVV10 of a compound of Pb, Bi or Po can be far wider than the real one, as it is in PbTe and Bi₂Te₃.", "With spin–orbit coupling a gap in r²SCAN+rVV10 is usually too narrow, so it needn't be nearer the real one than the gap without."], "structure": {"cell": {"a": 15.423, "b": 6.567, "c": 7.9, "beta": 101.59}, "sites": [["Ba", "4i", 0.1836, 0, 0.1859], ["Bi", "4i", 0.456, 0, 0.2437], ["B", "4i", 0.1038, 0, 0.6499], ["Se", "4i", 0.032, 0, 0.8217], ["Se", "4i", 0.3419, 0, 0.9434], ["Se", "8j", 0.1399, 0.2546, 0.5622]], "relaxed_in": "r²SCAN+rVV10", "starting_structure": "a calculated one, made by putting other elements into a structure from the Materials Project or the Crystallography Open Database and relaxing it with the learned potential PET-OMat"}, "values": {"electron_mass_mₑ": 0.59, "electron_masses_by_direction_mₑ": {"along b": 0.2, "at 4° from [10−1]": 7.1, "at 28° from the normal to the ab plane": 15}, "electron_density_of_states_mass_mₑ": 3.5, "effective_density_of_conduction_states_at_300_K_per_cm3": 1.7e+20, "conduction_bottom_at": "near k = (0.64, 0.49, −0.4)", "distance_to_the_next_conduction_band_eV": 0.02, "hole_mass_mₑ": 0.67, "hole_masses_by_direction_mₑ": {"along b": 0.37, "at 6° from [10−1]": 0.65, "at 30° from the normal to the ab plane": 4.5}, "hole_density_of_states_mass_mₑ": 0.92, "effective_density_of_valence_states_at_300_K_per_cm3": 2.2e+19, "valence_top_at": "zone-boundary point k = (1, 0, 0)", "distance_to_the_next_valence_band_eV": 0.4}, "ground_state": {"method": "r²SCAN+rVV10", "program": "dft", "energy_above_hull_meV_per_atom": 29, "magnetic_order": "none"}, "run_times": {"this_property": ["r²SCAN+rVV10 single point with band energies, 6 runs (14 atoms, 30 k-points): from 16 s (bands at 50 k-points) to 40 s (bands at 272 k-points) on 16 vCPUs (AMD EPYC), summing to 2.9 min.", "r²SCAN+rVV10 single point with band energies (14 atoms, 30 k-points, bands at 1 k-point): 13 s on 4 vCPUs (AMD EPYC).", "BoltzTraP2, band interpolation and Boltzmann transport (14 atoms, 4 bands, 812 irreducible k-points): 21 s on 4 vCPUs (Intel Xeon).", "Together these used 49 vCPU-minutes."]}}